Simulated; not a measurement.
{"reaction": "Zn(iPrCp)2 → Zn(iPrCp) + iPrCp", "what": "Loss of iPrCp from bis(isopropylcyclopentadienyl)zinc as a radical, in the gas", "ligands": {"iPrCp": "isopropylcyclopentadienyl"}, "about": "Each species is calculated as one uncharged molecule in vacuum, in its lowest form found, whatever its form in a real solid, liquid or vapour. Molecules are chosen to fill series, and some have never been made.", "series": ["Loss of iPrCp from M(iPrCp)2 as a radical, in the gas", "Loss of X from ZnX2 as a radical, in the gas"], "method": {"program": "The DFT code, in Gaussian basis sets, with all electrons and scalar relativity (X2C).", "structures": "Shapes, conformers and spins were searched with the learned potential OrbMol-v2. The lowest few of each spin were then relaxed in PBE0-D3(BJ), which also gave the harmonic vibrations. That used x2c-TZVPPall on C and H, and the energies' basis on other atoms.", "energies": "Single points on those structures, each with a search for lower electronic states, in x2c-TZVPPall (quadruple zeta from K on) with added diffuse functions, and with no counterpoise correction. Open shells are unrestricted, and so is a singlet where that lowers it. Each species has the spin that is lowest in ωB97M-V, which is the main method. ωB97M(2) is a double hybrid.", "CCSD(T)": "On restricted Hartree–Fock orbitals, in x2c-TZVPPall, plus MP2's change on going to x2c-QZVPPall with added diffuse functions. Hf to Hg instead have cc-pwCVTZ-PP and cc-pwCVQZ-PP, with core potentials. The valence is correlated, with any shells just under it, and the rest is frozen. It isn't extrapolated to a complete basis.", "thermal_terms": "An ideal gas at 1 bar, of rigid rotors with PBE0-D3(BJ)'s unscaled harmonic vibrations. The entropy of modes under about 100 cm⁻¹ is damped by Grimme's formula. Only one conformer counts, so entropies and free energies of floppy molecules are rough. All the methods share these terms, and the spin–orbit shift.", "charges_and_bond_orders": "Intrinsic charges and spin populations come from the DFT code's own form of intrinsic atomic orbitals, and bond orders are Wiberg–Mayer indices in similar orbitals.", "spin_orbit_coupling": "Only degenerate radicals' first-order lowering is counted, from their PBE0 orbitals, or for a free atom from the DFT code's built-in PBE atom."}, "check_against_measurements": "This reaction counts as unchecked, as the check had too few cases like it. On 36 measured main-group bond enthalpies (nearly all to H, halogens or alkyls, and none of them to Ga or In), ωB97M-V is off by a mean of 10 kJ/mol (3.1%), and passes the marks that were set beforehand.", "check_of_the_search": "Of 139 random reactions that were searched again, with 2.5 times the effort and other random starts, 0 of 263 species and 2 of 32 saddles came out over 4 kJ/mol lower. The largest fall in a barrier was 41 kJ/mol (13%). The reaction enthalpies moved by a mean of 0.1 kJ/mol (0.04%). That leaves out 1 whose repeat hadn't ended.", "products_less_reactants": {"enthalpy_at_298_K_kJ_per_mol": {"ωB97M-V": 249.9, "PBE0-D3(BJ)": 241.7, "r²SCAN-D4": 233.0, "ωB97M(2)": 254.7, "CCSD(T)": 266.1}, "agreement": "The 5 values agree on its sign. They span 33 kJ/mol, or 13% of ωB97M-V's.", "its_parts_kJ_per_mol": {"ωB97M-V electronic energy": 260.2, "spin–orbit shift": 0.0, "PBE0-D3(BJ) zero-point energy": -10.8, "heating to 298 K": 0.6}, "PBE0-D3(BJ)_entropy_at_298_K_J_per_mol_K": 218, "ωB97M-V_Gibbs_energy_at_1_bar_kJ_per_mol": {"298 K": 185, "500 K": 137, "700 K": 90}, "D3(BJ)_dispersion's_part_of_PBE0's_value_kJ_per_mol": 29.8}, "the_broken_bond_in_PBE0-D3(BJ)": {"ligand": "iPrCp", "binds": "by 1 of its 5 possible donor atoms", "distances_Å": {"Zn–C": [1.98, 2.576, 2.711, 3.292, 3.354]}, "sum_of_those_bonds'_orders": 0.67, "relaxed_force_constant_N_per_m": 183, "ligand's_intrinsic_charge_e": -0.61, "ligand's_Bader_charge_e": -0.45, "electronic_energy_to_part_the_unrelaxed_fragments_kJ_per_mol": 301, "their_relaxation_afterwards_kJ_per_mol": {"the rest": -3, "the ligand": -46}}, "ceilings_on_the_rate": {"method": "A rough ceiling, as no path was searched: the equilibrium constant, times the rate at which the two products would rejoin if every collision of hard spheres 5 Å across did so, and at most kT/h. A barrier to rejoining, a change of spin or the need to line up makes the real rate lower, perhaps by powers of ten. It's the forward rate alone, in the high-pressure limit, so a small molecule at a reactor's pressure can be far slower, and a surface far faster. The rates aren't checked against measurements, and an error of 10 kJ/mol changes one 8-fold at 300 °C. The methods share their entropies, whose error can be tenfold too, and isn't in the spread.", "200 °C": {"log10_of_the_rate_per_s": {"ωB97M-V": -6.2, "PBE0-D3(BJ)": -5.3, "r²SCAN-D4": -4.3, "ωB97M(2)": -6.7, "CCSD(T)": -8.0}, "spread_across_methods_in_powers_of_ten": 3.7, "in_ωB97M-V": {"set_by": "the products' parting", "ΔH_kJ_per_mol": 249, "log10_of_the_prefactor_of_exp(−ΔH/RT)_per_s": 21.3}}, "300 °C": {"log10_of_the_rate_per_s": {"ωB97M-V": -1.3, "PBE0-D3(BJ)": -0.6, "r²SCAN-D4": 0.2, "ωB97M(2)": -1.7, "CCSD(T)": -2.8}, "spread_across_methods_in_powers_of_ten": 3.0, "in_ωB97M-V": {"set_by": "the products' parting", "ΔH_kJ_per_mol": 248, "log10_of_the_prefactor_of_exp(−ΔH/RT)_per_s": 21.3}}, "400 °C": {"log10_of_the_rate_per_s": {"ωB97M-V": 2.1, "PBE0-D3(BJ)": 2.8, "r²SCAN-D4": 3.5, "ωB97M(2)": 1.8, "CCSD(T)": 0.9}, "spread_across_methods_in_powers_of_ten": 2.6, "in_ωB97M-V": {"set_by": "the products' parting", "ΔH_kJ_per_mol": 246, "log10_of_the_prefactor_of_exp(−ΔH/RT)_per_s": 21.3}}}, "species": [{"species": "Zn(iPrCp)2", "name": "bis(isopropylcyclopentadienyl)zinc", "formula": "C16H22Zn", "spin": "singlet", "starts_relaxed": {"by the learned potential": 48, "by DFT, until clearly higher": 4}, "in_PBE0-D3(BJ)": {"bonds_to_the_centre": [{"ligand": "iPrCp", "count": 1, "binds": "by 1 of its 5 possible donor atoms", "distances_Å": {"Zn–C": [1.98, 2.576, 2.711, 3.292, 3.354]}, "sum_of_those_bonds'_orders": 0.67, "relaxed_force_constant_N_per_m": 183, "ligand's_intrinsic_charge_e": -0.61}, {"ligand": "iPrCp", "count": 1, "binds": "by 5 of its 5 possible donor atoms", "distances_Å": {"Zn–C": [2.205, 2.216, 2.249, 2.254, 2.281]}, "sum_of_those_bonds'_orders": 0.46, "ligand's_intrinsic_charge_e": -0.85}], "angles_degrees": {"iPrCp–Zn–iPrCp": [174]}, "centre's_charge_e": {"intrinsic": 1.46, "Bader": 0.96}, "dipole_moment_D": 1.41, "highest_filled_level_eV": -5.69, "orbital_gap_eV": 5.24, "zero_point_energy_kJ_per_mol": 880.7, "entropy_at_298_K_J_per_mol_K": 574, "strongest_harmonic_infrared_bands_[cm⁻¹,km/mol]": [[749, 84], [792, 139], [862, 82], [3041, 78], [3117, 118]], "atoms_Å": "Zn 0.000 0.000 0.000; C -1.277 -1.509 -0.125; C -1.933 -1.484 1.187; C -1.447 -2.224 2.400; C -2.268 -1.906 3.640; C 0.037 -2.003 2.675; C -3.093 -0.765 1.049; C -3.256 -0.365 -0.315; C -2.201 -0.836 -1.044; H -0.713 -2.383 -0.444; H -1.575 -3.295 2.188; H -1.913 -2.488 4.493; H -2.186 -0.847 3.899; H -3.324 -2.136 3.492; H 0.653 -2.264 1.812; H 0.229 -0.956 2.923; H 0.369 -2.614 3.517; H -3.784 -0.528 1.845; H -4.074 0.231 -0.696; H -2.043 -0.726 -2.107; C 0.421 2.065 -0.786; C 0.366 2.091 0.637; C -0.584 2.887 1.488; C -0.926 2.167 2.786; C -1.857 3.251 0.736; C 1.432 1.264 1.102; C 2.128 0.744 -0.021; C 1.501 1.242 -1.188; H -0.257 2.576 -1.450; H -0.071 3.822 1.750; H -1.456 1.235 2.573; H -0.036 1.928 3.370; H -1.572 2.789 3.409; H -2.392 2.348 0.428; H -1.648 3.844 -0.155; H -2.520 3.837 1.375; H 1.684 1.078 2.134; H 2.984 0.088 0.014; H 1.786 1.023 -2.206"}}, {"species": "Zn(iPrCp)", "name": "(isopropylcyclopentadienyl)zinc", "formula": "C8H11Zn", "spin": "doublet", "⟨S²⟩_in_ωB97M-V": 0.751, "starts_relaxed": {"by the learned potential": 32, "by DFT, until clearly higher": 2}, "in_PBE0-D3(BJ)": {"bonds_to_the_centre": [{"ligand": "iPrCp", "count": 1, "binds": "by 5 of its 5 possible donor atoms", "distances_Å": {"Zn–C": [2.281, 2.283, 2.287, 2.29, 2.294]}, "sum_of_those_bonds'_orders": 0.45, "ligand's_intrinsic_charge_e": -0.91}], "centre's_charge_e": {"intrinsic": 0.91, "Bader": 0.51}, "centre's_intrinsic_spin_population": 0.89, "dipole_moment_D": 0.39, "highest_filled_level_eV": -5.7, "orbital_gap_eV": 3.06, "zero_point_energy_kJ_per_mol": 438.9, "entropy_at_298_K_J_per_mol_K": 416, "strongest_harmonic_infrared_bands_[cm⁻¹,km/mol]": [[788, 101], [848, 44], [3041, 62], [3120, 90], [3128, 24]], "atoms_Å": "Zn 0.000 0.000 0.000; C 1.591 0.038 1.637; C 1.988 0.956 0.629; C 2.245 2.420 0.831; C 1.790 3.268 -0.348; C 3.726 2.660 1.128; C 2.202 0.202 -0.557; C 1.948 -1.165 -0.275; C 1.570 -1.268 1.083; H 1.363 0.298 2.661; H 1.674 2.730 1.713; H 1.972 4.328 -0.156; H 2.335 3.002 -1.257; H 0.724 3.135 -0.546; H 3.915 3.715 1.338; H 4.338 2.369 0.271; H 4.055 2.073 1.987; H 2.524 0.597 -1.508; H 2.029 -1.982 -0.977; H 1.308 -2.176 1.604"}}, {"species": "iPrCp", "name": "isopropylcyclopentadienyl radical", "formula": "C8H11", "smiles": "CC(C)C1=CC=C[CH]1", "spin": "doublet", "⟨S²⟩_in_ωB97M-V": 0.766}], "run_times": ["search over shapes, conformers and spins, with the learned potential OrbMol-v2, 3 runs (19 to 39 atoms): 40 to 545 s each on 4 vCPUs (AMD EPYC, Intel Xeon).", "PBE0-D3(BJ) relaxations and vibrations, in the DFT code (39 atoms): 1,044 s on 16 vCPUs (AMD EPYC).", "single points in four functionals, with PBE0's charges and bond orders, in the DFT code (39 atoms): 403 s on 16 vCPUs (AMD EPYC).", "PBE0-D3(BJ) relaxations and vibrations, in the DFT code, 2 runs (19 to 20 atoms): 66 to 313 s each on 8 vCPUs (AMD EPYC).", "single points in four functionals, with PBE0's charges and bond orders, in the DFT code, 2 runs (19 to 20 atoms): 61 to 141 s each on 8 vCPUs (AMD EPYC).", "CCSD(T) in a triple-zeta basis, and MP2 in a quadruple-zeta one, in the DFT code (39 atoms): 186 s on one H200.", "CCSD(T) in a triple-zeta basis, and MP2 in a quadruple-zeta one, in the DFT code (20 atoms): 68 s on one H100.", "CCSD(T) in a triple-zeta basis, and MP2 in a quadruple-zeta one, in the DFT code, in which at least one calculation stopped for want of memory (19 atoms): 153 s on 16 vCPUs (AMD EPYC).", "CCSD(T) in a triple-zeta basis, and MP2 in a quadruple-zeta one, in the DFT code (19 atoms): 523 s on 32 vCPUs (AMD EPYC).", "PBE0-D3(BJ) single points of the two unrelaxed fragments, in the DFT code (20 atoms): 15 s on 16 vCPUs (AMD EPYC)."]}